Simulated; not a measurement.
{"formula": "Sc4SiBr6", "space_group": "Pbam", "property": "band gap", "method": {"name": "HSE06, without phonons or spin–orbit coupling", "program": "dft", "known_error": "In our tests HSE06 closed several narrow gaps, of up to 0.3 eV, and an optical one of 0.75 eV. A zero can also be false where the real crystal has a lower symmetry."}, "notes": ["The calculation keeps the crystal's symmetry, so it could miss a gap that needs orbitals or charges to order, or atoms to pair."], "values": {"band_gap_eV": 0.0}, "structure": {"cell": {"a": 12.497, "b": 13.152, "c": 3.803}, "sites": [["Sc", "4g", 0.1235, 0.1544, 0], ["Sc", "4h", 0.114, 0.9175, 0.5], ["Si", "2a", 0, 0, 0], ["Br", "4g", 0.2457, 0.8284, 0], ["Br", "4h", 0.01, 0.258, 0.5], ["Br", "4h", 0.2412, 0.5791, 0.5]], "relaxed_in": "r²SCAN+rVV10", "starting_structure": "a guess, made by putting other elements into another crystal's structure, and relaxing or resizing it with learned potentials"}, "ground_state": {"method": "r²SCAN+rVV10", "program": "dft", "energy_above_hull_meV_per_atom": 0, "band_gap_eV": 0.0, "magnetic_order": "none"}, "run_times": {"this_property": ["HSE06 single point with band energies (22 atoms, 24 k-points, bands at 9 k-points): 23 s on 32 vCPUs (AMD EPYC)."]}}